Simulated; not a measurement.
{"formula": "NiPtCu", "space_group": "Imm2", "property": "magnetic ground state among collinear orders", "method": {"name": "r²SCAN", "program": "dft", "known_error": "On metals of V to Ni other than oxides and halides in our tests, it told rightly whether a magnet has a net moment or is an antiferromagnet in 82 of 96, made strong magnets' net moments 14% too large on average, and gave moments to 13 of 22 that have no magnetic order. Its competing phases and elements may have used any of our builds. Put on one zero, their energies agreed within 0.13 meV per atom in nine of ten, but about one magnetic run in fifty ended in another state."}, "notes": ["The moments are spins alone, and a site's is that within a sphere whose radius is about 0.4 of its atom's shortest bond.", "The values with spin–orbit coupling rest on a further run, with no atom moved and the spins started along c. All the others leave it out.", "Moments that are too large can reverse the polarisation's sign, as they do in iron.", "In our tests r²SCAN made most magnetic metals' net moments too large, a few by over half. A weak moment can be several times too large, and even a large one may not be real."], "caution": "Some of these results are doubtful; see the notes after them.", "values": {"magnetic_order": "ferromagnetic", "kind_of_order_is_decided_in_this_method": true, "net_moment_μB_per_formula_unit": 1.14, "magnetisation_T": 0.35, "site_moments_μB": {"Ni": 0.94, "Pt": 0.23, "Cu": 0.04}, "spin_polarisation_at_fermi_level_percent": -56, "with_spin_orbit": {"sizes_of_spin_moments_μB": {"Ni": 0.91, "Pt": 0.23}, "net_spin_moment_μB_per_formula_unit": 1.1}, "without_it_on_the_same_k_points": {"sizes_of_spin_moments_μB": {"Ni": 0.94, "Pt": 0.23}, "net_spin_moment_μB_per_formula_unit": 1.14}, "list_of_orders": [{"order": "parallel spins", "energy_meV_per_magnetic_atom": 0}, {"order": "spins opposed in none of the Ni–Ni pairs at 2.70 Å, half at 3.63 Å and 1/4 at 4.50 Å", "energy_meV_per_magnetic_atom": 17.3}, {"order": "spins opposed in half of the Ni–Ni pairs at 2.70 Å, none at 3.63 Å and 1/4 at 4.50 Å", "energy_meV_per_magnetic_atom": 37}, {"order": "spins opposed in none of the Ni–Ni pairs at 2.70 Å, all at 3.63 Å and half at 4.50 Å", "energy_meV_per_magnetic_atom": 48}, {"order": "spins opposed in all of the Ni–Ni pairs at 2.70 Å, all at 3.63 Å and half at 4.50 Å", "energy_meV_per_magnetic_atom": 58}]}, "structure": {"cell": {"a": 2.698, "b": 3.622, "c": 7.796}, "sites": [["Ni", "2a", 0, 0, 0], ["Pt", "2a", 0, 0, 0.3334], ["Cu", "2a", 0, 0, 0.6644]], "relaxed_in": "r²SCAN", "starting_structure": "a calculated one from the Alexandria database"}, "ground_state": {"method": "r²SCAN", "program": "dft", "energy_above_hull_meV_per_atom": 54}, "notes_on_the_results": {"notes": ["By their coarse meshes of k-points, the list's energies can be several meV off.", "The polarisation is averaged over about 0.1 eV, and is negative since it favours the minority spin.", "This is the lowest state found from ten collinear starts. The list's distances and energies, per Ni, are from rougher runs with fewer k-points, on the structure relaxed from parallel spins. With the two compared states relaxed and with the full k-points, the best other state of short period (spins opposed in none of the pairs at 2.70 Å, all at 3.63 Å and half at 4.50 Å) lies 42 meV per Ni higher. An order that turns over less often, as with two layers up and two down, or unevenly, as with one spin in four, lies closer to parallel spins, at +14.9 meV per Ni with the full k-points, but isn't counted as the best other state. At least one more order whose period is longer than the shortest in its direction lies closer too, and isn't counted either. The list leaves out further states, from +54 up."]}}